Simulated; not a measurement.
{"formula": "MgPtAuIn", "space_group": "P4mm", "property": "optical response and colour of a metal", "method": {"name": "r²SCAN", "program": "dft", "known_error": "In our tests on 21 metals, its reflectance near 633 nm missed the measured one by 4 percentage points in the median, but by 19 to 28 in copper, TiN and AuAl₂, and in an earlier test by 38 in VN."}, "notes": ["The spectrum is that of independent particles, without local fields or spin–orbit coupling. The free electrons' damping isn't calculated, but taken as 0.1 eV. The transitions between bands are smeared by 0.1 eV, and their lifetimes, which would smooth peaks and dips, are left out.", "A reflectance is a flat surface's at normal incidence, and the colour is that of its mirror reflection in daylight. They and ε are means over polarisations. The film is free-standing and has that mean ε, and the sunlight is AM1.5G. The sphere is far smaller than the wavelength, and a value for a range is a mean over photon energy.", "r²SCAN puts the filled d bands of Au too high, so any transitions from them begin too low, in a true metal by some tenths of an eV.", "The lowest plasmon is taken as the first energy at which ε₁ rises through zero with an ε₂ under 2, or under 5 if that zero is sharp."], "structure": {"cell": {"a": 3.321, "c": 6.387}, "sites": [["Mg", "1a", 0, 0, 0], ["Pt", "1b", 0.5, 0.5, 0.2321], ["Au", "1b", 0.5, 0.5, 0.756], ["In", "1a", 0, 0, 0.4769]], "relaxed_in": "r²SCAN", "starting_structure": "a calculated one from the Alexandria database"}, "values": {"unscreened_plasma_energy_of_free_electrons_eV": 7.51, "least_unscreened_plasma_energy_over_polarisations_eV": 7.37, "polarisation_of_plasmon_and_onset": "none, as they are those of the mean ε", "lowest_plasmon_eV": null, "interband_onset_eV": null, "reflectance_percent": {"450 nm": 62, "550 nm": 73, "633 nm": 70, "650 nm": 70}, "permittivity_at_633_nm": {"ε1": -13, "ε2": 18}, "interband_ε2": {"0.5 eV": 33, "0.75 eV": 50, "1 eV": 43, "1.25 eV": 25, "1.5 eV": 16, "2 eV": 17, "3 eV": 8.7, "5 eV": 5.1}, "plasmonic_quality_−ε1/ε2_at_633_nm": 0.75, "colour_CIELAB": {"L*": 88, "a*": -3, "b*": 8, "C*": 8}, "sunlight_absorbed_by_an_opaque_piece_percent": 24, "daylight_through_a_10_nm_film_percent": 27, "width_of_hyperbolic_range_eV": 0.0, "absorption_of_a_small_sphere_in_water_um2_per_um3": {"400 to 700 nm": 20, "700 to 1350 nm": 3.0}, "mean_interband_ε2_from_800_to_2500_nm": 37}, "ground_state": {"method": "r²SCAN", "program": "dft", "energy_above_hull_meV_per_atom": 91, "magnetic_order": "none"}, "notes_on_the_results": {"notes": ["The free electrons' plasma energy is 7.51 eV (7.6 across c and 7.4 along c). The mean ε₁ first rises through zero at 10.52 eV, but with an ε₂ of 2.0 that is too damped to count as a plasmon. With such a loss a zero counts only if its width is under a fifth of its energy, and this one's width is 6.26 eV. The mean ε has no plasmon up to 24 eV.", "Up to 8 eV, the mean ε₂ of the transitions between bands has a local peak of 57 at 0.7 eV. It is already over 1 at 0.3 eV, the lowest energy that is looked at, so no onset is given.", "At 633 nm, depending on the polarisation, it reflects 72% across c and 66% along c, a contrast of 6 points.", "The absorption of a small sphere of it in water has no strong, clear peak between 0.5 and 5 eV, but rises to 78 μm² per μm³ by 5 eV. The sphere's plasmon needs ε₁ near −3.5 and a small ε₂."]}, "run_times": {"this_property": ["r²SCAN single point with independent-particle optics (4 atoms, 810 k-points, 405-point k-mesh for the optics, 58 bands, k·p interpolation between the k-points): 23 s on 4 vCPUs (Intel Xeon)."]}}